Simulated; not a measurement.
{"what": "The least recoil energy that knocks HfF off a surface, as in sputtering and in the ion step of plasma atomic layer etching", "surface": "a rearranged form of amorphous HfO₂ with F", "kick": "It's given to the group HfF, led by its Hf, with ligands that it shared with its neighbours, along the outward normal. All its atoms get the same velocity, whereas a real collision usually hits one. Of a recoil of the Hf alone, only 90% would be the motion of the group as a whole, so its threshold could be quite different.", "series": "Other records change the material, its ending, the modifier, its coverage, the kicked atoms or the angle.", "method": "Born–Oppenheimer molecular dynamics in plane-wave PAW DFT, with r²SCAN in VASP, a cutoff of 400 eV and no dipole correction. It has Γ alone, Gaussian smearing of 0.08 eV, whose free energy it follows, and the PAW files F, H, Hf_pv and O.", "search": "The kicked atoms are given one common velocity, and the rest start still, at 0 K. Velocity Verlet moves them on VASP's forces, with no thermostat and a time step that keeps each move under about 0.1 Å. As bonds stretch, the electrons are solved again from spin-polarised starts, and a lower state is taken. A trial near the threshold then goes back to about where that state became the lower. The energy that it still gains is added to the outward motion of the kicked atoms and their ligands. A trial ends once the leading atom has turned back, or has come clear, with whatever it carries, by 2.5 Å more than the covalent radii's sum and at least 4 Å, or by 0.8 Å less once it's over the whole slab and pulled by under 0.2 eV/Å. One that does neither in 1.6 ps or 700 steps, or that nears the slab's next image, counts as not leaving. One that is clear counts as leaving if it has energy to spare. That is its kinetic energy along the normal, less the binding that remains and the numerical drift of the total energy, of which a hot molecule, or one with atoms that weren't kicked, is charged only its rise's share. The binding comes from the slab and the fragment calculated apart, each neutral and as it stands. Kicks are tried until one that takes it off and one that doesn't lie within 6%. That assumes that a stronger kick never does less, which can fail where the atom runs into others or can take them with it. Where that seemed likely, a weaker kick was tried too.", "limits": "This is one site and one direction, and counts only the first flight. What leaves is taken to be neutral, and the electrons stay in their lowest state that was found. Their total spin is free to change, which a real flight may be too quick for, and would then cost more. There are no vibrations, which would spread the threshold, and no spin–orbit coupling, which would lower it for a heavy open-shell atom. It isn't the ion energy at which sputtering begins, since an ion passes on only part of its energy, and that has to be turned outwards.", "check_against_measurements": "Three thresholds in r²SCAN were checked against electron-beam damage. A threshold's largest part is the energy to free an atom, which was checked by 24 elements' cohesive energies, without zero-point or spin–orbit terms. In r²SCAN those are a mean of 0.36 eV (6%) off, and the differences between elements 0.51 eV (25%), of which 94% have the right sign. The three thresholds meet the marks that were set beforehand, and those differences miss theirs, of 20%. Neither check has a surface of this sort, so it's unchecked.", "slab": "Hf₂₈F₈H₆O₅₅, over 119 Å². The slab was cut from a glass that the learned potential PET-MAD-S 1.6 quenched from the melt, and that r²SCAN+rVV10 relaxed to zero stress. Its lower part is held, and carries three split water molecules. That potential placed the water, and annealed the slab, and r²SCAN+rVV10 then chose among several forms. The top's F atoms took the places of the hydroxyls from four split water molecules. This is one patch of 1.2 nm² of one glass, whose sites differ from each other and from other patches'. All that, and any count in its name, describes the surface as it was first made. A further search with nothing added, on learned potentials and then in DFT, found a rearranged form, which is the start here. Its energy against the first, in eV a cell, is -0.29 in r²SCAN+rVV10, -0.28 in RPBE and -0.23 in rev-vdW-DF2. Back bonds broken: 5 Hf–F and 4 Hf–O. New ones: 3 Hf–O and 4 Hf–F. A real surface needn't have this form. Its lattice is r²SCAN+rVV10's, from our DFT code. Its free atoms were relaxed in r²SCAN in VASP, to a largest force of 0.04 eV/Å.", "threshold_in_r²SCAN": {"eV": 28.8, "between_eV": [28.51, 30.08], "found": "where the spare energy vanishes, by interpolation", "the_Hf_leaves_just_above_it_as": "HfFO₂"}, "the_kicked_atoms": {"about": "In r²SCAN, before the kick. Bonds are judged by distance, up to 1.25 times the covalent radii's sum, but none is counted between a compound's cations, and only one for an H on a non-metal. Bader's charges scatter by about 0.1 e between like atoms.", "kicked_mass_Da": 197.5, "depth_of_the_Hf_under_the_highest_atom_Å": 3.85, "bonds_to_the_rest_Å": {"Hf–O": [2.07, 2.09, 2.12, 2.13, 2.19, 2.33], "F–Hf": [2.17]}, "bonds_within_the_group_Å": {"Hf–F": [2.09]}, "in_the_way": "Going straight, a kicked Hf would pass 2.82 Å from Hf 63. They're 3.43 Å apart at rest, and their covalent radii sum to 3.50. So it probably has to squeeze past, and the threshold may not be a measure of its bonds alone.", "Bader_charges_e": {"the_kicked_Hf": 2.64, "the_whole_group": 1.89, "mean_of_the_atoms_that_hold_it": {"Hf": 2.71, "O": -1.3}}, "the_slab's_gap_on_these_k_points_eV": 4.32}, "frozen_removal_energy": {"about": "The energy to take the kicked atoms far away with every atom frozen, theirs and the slab's, as single points on the r²SCAN structure. The slab and the free atoms are each neutral, and each the lowest that a few starting spins led to. The other methods start from r²SCAN's electronic states, and only rVV10 has long-range dispersion. Nothing relaxes, so it's more than a desorption energy.", "eV": {"r²SCAN": 21.27, "r²SCAN+rVV10": 21.68, "PBEsol": 20.84, "RPBE": 18.34, "HSE06": 21.35}, "the_methods": "agree that it costs energy", "spread_eV": 3.34, "spread_%_of_r²SCAN's": 15.7, "moments_in_r²SCAN_μB": {"free HfF": 1, "the slab that is left": 3.0}}, "trials_in_r²SCAN": [{"kick_eV": 28.51, "outcome": "HfFO₂ comes clear, but would fall back", "after_fs": 361, "steps_calculated": 142, "highest_rise_of_the_group's_centre_Å": 7.87, "kinetic_energy_along_the_normal_eV": 1.36, "binding_that_remains_eV": 1.24, "spare_eV": -0.33, "gained_by_changes_of_spin_state_eV": 0.02, "drift_of_the_total_energy_%_of_the_kick": 2.5}, {"kick_eV": 30.08, "outcome": "HfFO₂ leaves", "after_fs": 333, "steps_calculated": 137, "highest_rise_of_the_group's_centre_Å": 8.31, "binding_that_remains_eV": 0.82, "spare_eV": 1.35, "gained_by_changes_of_spin_state_eV": 0.02, "drift_of_the_total_energy_%_of_the_kick": 3.1}], "the_slowest_flight_that_left": {"about": "In r²SCAN, after the kick of 30.08 eV. The rise, the kinetic energy and the pull are along the normal, for the centre of mass of the kicked atoms with any ligands that hung on them, less any that have broken away. Their moment is that within the PAW spheres, which hold only part of it.", "columns": ["fs", "rise_Å", "kinetic_energy_eV", "the_cell's_potential_energy_eV", "pull_back_eV_per_Å", "moment_μB"], "rows": [[9.69, 0.52, 27.8, 2.18, 7.37, 0.0], [20.28, 1.05, 23.25, 5.67, 9.33, 0.0], [31.82, 1.57, 18.39, 8.94, 9.25, 0.0], [44.58, 2.07, 13.9, 11.65, 8.4, 0.0], [57.83, 2.53, 10.6, 12.67, 5.43, 0.0], [74.97, 3.06, 9.75, 14.12, -1.17, 0.0], [91.52, 3.57, 9.26, 14.41, 3.87, 0.0], [107.2, 4.02, 7.6, 14.96, 1.13, 0.0], [127.4, 4.56, 6.72, 16.91, 4.91, 0.0], [146.84, 5.02, 5.32, 18.68, -1.82, 0.0], [169.86, 5.55, 4.55, 19.74, 4.81, 0.0], [194.32, 6.02, 3.67, 18.78, 2.08, 0.0], [222.44, 6.52, 2.99, 20.28, -0.6, 0.01], [253.35, 7.04, 2.5, 21.82, 0.21, 0.02], [283.25, 7.55, 2.94, 21.34, 3.37, 0.03], [314.81, 8.02, 2.62, 20.7, -3.27, 0.03]], "hardest_pull_eV_per_Å": 9.4, "at_a_rise_of_Å": 1.31, "as_HfFO₂_comes_clear": {"angle_from_the_normal_deg": 15, "kinetic_energy_of_its_sideways_motion_eV": 0.21, "kinetic_energy_of_its_rotation_and_vibration_eV": 0.59, "kinetic_energy_of_the_slab_eV": 5.95, "largest_move_of_an_atom_of_the_slab_Å": 3.05}}, "tests_of_the_method": {"The frozen removal energy in r²SCAN on a shifted 2×2 mesh": {"eV": 21.28, "difference_eV": 0.01, "difference_%": 0.0}}, "structure": {"about": "In Å, with atoms counted from 0.", "cell": [[11.045, 0.0, 0.0], [-0.301, 10.819, 0.0], [0.0, 0.0, 27.0]], "symbols": ["O", "O", "O", "Hf", "Hf", "O", "O", "O", "Hf", "O", "Hf", "Hf", "O", "O", "O", "O", "O", "Hf", "O", "Hf", "Hf", "O", "O", "O", "O", "O", "O", "Hf", "O", "O", "Hf", "O", "Hf", "Hf", "O", "Hf", "O", "O", "O", "Hf", "O", "H", "H", "O", "H", "H", "O", "H", "H", "O", "Hf", "O", "O", "O", "O", "O", "Hf", "Hf", "O", "O", "Hf", "O", "O", "Hf", "O", "O", "O", "O", "Hf", "O", "Hf", "O", "Hf", "O", "O", "O", "O", "Hf", "Hf", "Hf", "Hf", "O", "O", "O", "Hf", "O", "O", "Hf", "O", "F", "F", "F", "F", "F", "F", "F", "F"], "positions": [[4.261, 1.958, 4.916], [9.528, 8.735, 4.066], [10.165, 4.413, 4.75], [1.026, 4.792, 4.981], [-0.088, 9.996, 4.558], [4.146, 7.474, 2.655], [6.901, 8.256, 4.61], [1.971, 3.436, 3.627], [3.057, 7.979, 4.209], [5.046, 4.194, 6.951], [2.333, 1.742, 4.914], [5.618, 2.347, 6.356], [9.872, 0.572, 5.287], [7.57, 2.533, 5.751], [1.544, 9.102, 3.87], [0.983, 5.385, 6.872], [2.018, 6.307, 4.3], [8.725, 8.243, 5.782], [9.403, 6.454, 6.39], [8.717, 4.309, 6.109], [5.617, 9.168, 6.042], [10.53, 9.066, 6.431], [4.279, 2.08, 8.061], [5.564, 0.263, 6.567], [1.72, 0.124, 5.932], [3.958, 7.954, 6.117], [6.887, 7.56, 6.973], [8.797, 1.012, 6.78], [7.66, 9.826, 6.836], [9.74, 2.813, 7.216], [-0.152, 6.857, 7.828], [7.726, 4.499, 7.956], [0.732, 10.249, 7.7], [0.517, 3.438, 7.92], [1.548, 3.061, 6.13], [6.206, 5.764, 7.69], [1.466, 8.172, 7.661], [6.846, 1.814, 8.203], [5.192, 9.052, 8.168], [3.387, 7.977, 8.179], [6.962, 5.309, 5.578], [6.879, 6.044, 4.958], [6.892, 8.544, 3.691], [1.034, 0.885, 3.479], [0.503, 1.544, 3.021], [2.618, 3.776, 3.006], [4.565, 9.685, 4.312], [4.377, 10.627, 4.22], [3.936, 6.808, 2.0], [4.203, 6.122, 8.364], [4.117, 3.97, 8.887], [9.34, 8.107, 8.722], [10.046, 0.166, 8.223], [10.321, 5.041, 8.634], [5.953, 4.482, 9.737], [2.828, 10.212, 8.556], [5.167, 0.314, 8.62], [7.329, 8.74, 8.744], [1.03, 1.487, 8.36], [3.914, 2.91, 10.747], [7.561, 3.059, 9.532], [0.014, 3.142, 10.22], [0.304, 6.939, 9.972], [4.168, 5.135, 13.059], [6.681, 6.936, 9.401], [0.474, 9.853, 9.813], [4.488, 0.225, 10.586], [6.652, 10.527, 9.459], [10.85, 1.036, 10.013], [8.386, 4.327, 10.929], [10.236, 5.162, 10.618], [8.921, 1.67, 10.139], [2.337, 10.256, 10.636], [2.143, 4.015, 9.125], [6.62, 1.96, 10.96], [7.881, 8.942, 10.768], [2.853, 8.084, 10.148], [9.881, 8.529, 10.697], [7.097, 5.898, 11.015], [7.922, 0.174, 11.118], [4.931, 1.677, 11.947], [1.68, 1.256, 11.065], [9.631, 10.535, 11.385], [0.765, 5.079, 11.804], [1.922, 3.43, 11.099], [8.991, 6.693, 11.238], [3.169, 5.389, 11.235], [1.869, 6.945, 11.468], [5.827, 5.974, 12.466], [2.175, 9.085, 12.245], [5.255, 3.341, 13.138], [3.746, 0.671, 13.103], [6.595, 0.204, 12.667], [0.066, 7.921, 12.258], [2.703, 3.533, 13.038], [2.841, 6.756, 13.292], [4.176, 5.231, 14.954]], "held_atoms": [0, 1, 2, 3, 4, 5, 6, 7, 8, 9, 10, 11, 12, 13, 14, 15, 16, 17, 18, 19, 20, 21, 22, 23, 24, 25, 26, 27, 28, 29, 30, 31, 32, 33, 34, 35, 36, 37, 38, 39, 40, 41, 42, 43, 44, 45, 46, 47, 48], "kicked_atoms": [84, 94], "direction_of_the_kick": [0, 0, 1], "moves_of_over_0.2_Å_by_the_end_of_the_trial_at_30.08_eV": {"Hf 50": [-0.12, -0.03, -0.29], "O 53": [0.37, 0.39, 0.45], "O 54": [-0.37, -0.79, 0.27], "O 55": [0.17, 0.03, 0.12], "Hf 57": [0.05, -0.2, 0.13], "O 59": [-1.28, 0.23, 6.74], "O 61": [-0.24, -0.03, -0.25], "O 62": [0.59, -1.12, 1.9], "Hf 63": [0.6, 0.28, 0.66], "O 64": [0.22, -0.25, 0.15], "O 65": [0.1, -0.24, -0.24], "O 66": [-0.31, 0.28, 0.48], "O 67": [-0.11, -0.24, 0.38], "O 69": [-0.11, 0.23, 0.1], "Hf 70": [0.26, -0.26, 0.34], "O 71": [-0.3, -0.04, 0.31], "O 73": [0.04, -0.1, -0.4], "O 74": [-0.02, -0.33, 0.6], "O 75": [0.12, -0.34, 0.12], "O 76": [0.05, -0.23, 0.07], "Hf 77": [0.19, 0.13, -0.04], "Hf 78": [0.48, 0.59, 0.47], "Hf 79": [-0.06, -0.31, 0.32], "Hf 80": [0.27, -0.46, 0.75], "O 81": [-0.29, -0.52, 0.11], "O 83": [1.33, -3.92, 7.84], "Hf 84": [0.28, -0.46, 8.36], "O 85": [0.5, 0.08, 0.27], "O 86": [0.78, 0.58, 0.78], "Hf 87": [0.48, 0.11, 0.66], "O 88": [0.69, 0.1, 0.53], "F 89": [0.47, 0.04, 0.22], "F 90": [-0.15, 0.14, 0.12], "F 91": [2.91, 0.27, 0.88], "F 92": [-0.48, -1.16, -0.36], "F 93": [0.41, 0.47, -0.33], "F 94": [-1.62, 0.18, 7.77], "F 95": [-0.09, -0.55, 0.84], "F 96": [0.79, 1.09, 0.48]}}, "run_times": ["r²SCAN relaxation in VASP (97 atoms): 1,120 s on 16 vCPUs (Intel Xeon).", "single point in VASP (r²SCAN), 6 runs (93 to 97 atoms): 115 to 1,331 s each on 16 vCPUs (AMD EPYC, Intel Xeon).", "single points of a free atom or molecule in VASP, in several spin states (r²SCAN), 3 runs (2 to 4 atoms): 112 to 381 s each on 16 vCPUs (AMD EPYC, Intel Xeon).", "a leg of a r²SCAN trajectory in VASP, 16 runs (97 atoms): 2,150 to 6,705 s each on 16 vCPUs (AMD EPYC, Intel Xeon).", "single points in VASP (r²SCAN, r²SCAN+rVV10, PBEsol, RPBE), 2 runs (95 to 97 atoms): 378 to 1,123 s each on 16 vCPUs (AMD EPYC, Intel Xeon).", "single points of a free atom or molecule in VASP, in several spin states (r²SCAN, r²SCAN+rVV10, PBEsol, RPBE) (2 atoms): 202 s on 16 vCPUs (Intel Xeon).", "r²SCAN single point in VASP, with Bader's charges by critic2 (97 atoms): 179 s on 16 vCPUs (AMD EPYC).", "single points in VASP (r²SCAN, HSE06), 2 runs (95 to 97 atoms): 987 to 3,416 s each on 16 vCPUs (Intel Xeon).", "single points of a free atom or molecule in VASP, in several spin states (r²SCAN, HSE06) (2 atoms): 167 s on 16 vCPUs (Intel Xeon)."]}